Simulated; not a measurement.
{"formula": "Cu2ZnSiTe4", "space_group": "I-42m", "property": "core-level shift in X-ray photoemission", "of": {"line": "Te 3d", "reference": "NiTe₂, in space group 164"}, "method": {"name": "r²SCAN without spin–orbit coupling, with a core electron taken out of one atom in a supercell of 64 atoms, and the valence electrons relaxed (ΔSCF). Our own script subtracts the reference crystal's result", "program": "VASP 6.6.1, with our DFT code and pydefect 0.10.1 for a charged supercell's images", "known_error": "In our tests on 31 lines of mostly covalent crystals with a gap and no oxygen or halogen, it missed the measured shifts by 0.3 eV on average, usually too high, and by about 0.9 in diamond, AlN and ZnS, while in ionic oxides most shifts were about 1 eV too high."}, "notes": ["The hole leaves the supercell charged. The screening part includes a correction of +0.16 eV for its periodic images, with the electrons' permittivity of 10.8 to 11.7 that our DFT code gives in r²SCAN.", "Counted from the valence band's top, as the known error's measurements of such crystals are too, a shift tells as much of that top as of the atom's charge. Counted from the Fermi level, as most spectra are, the line would lie higher by up to that top's real distance from the conduction band. The top is r²SCAN's, whose error differs between kinds of state, so a small shift between two crystals with unlike tops may be the functional's.", "If the valence band's top is mainly of the p states of Te, spin–orbit coupling would raise it, and the shift with it, by tenths of an eV.", "A positive shift is a higher binding energy than the reference's. The initial-state part is from the level's depth in the ground state, and the screening part is positive where the hole is screened less well than in the reference. Satellites, vibrations and surfaces are left out.", "The level's depth is from the crystal's own cell, and the screening part from two runs of the supercell with the same settings, with the hole and without. There the hole's atom is a species of its own, and the others may have softer PAW files.", "The reference was calculated at its measured structure.", "The remaining notes are on the crystal's structure and ground state.", "r²SCAN+rVV10 puts Cu's and Ag's filled d levels too high, so such a compound's gap is typically 0.6 to 1.1 eV too narrow, and can close.", "With spin–orbit coupling a gap in r²SCAN+rVV10 is usually too narrow, so it needn't be nearer the real one than the gap without."], "structure": {"cell": {"a": 5.947, "c": 11.842}, "sites": [["Cu", "4d", 0, 0.5, 0.25], ["Zn", "2a", 0, 0, 0], ["Si", "2b", 0, 0, 0.5], ["Te", "8i", 0.2422, 0.2422, 0.3703]], "relaxed_in": "r²SCAN+rVV10", "starting_structure": "a calculated one from the Materials Project"}, "values": {"binding_energy_from_the_valence_band_top_eV": 573.15, "binding_energy_shift_eV": 0.53, "initial_state_part_eV": -0.34, "screening_part_eV": 0.87, "counted_from": "the valence band's top", "reference_counted_from": "the Fermi level"}, "ground_state": {"method": "r²SCAN+rVV10", "program": "our DFT code", "energy_above_hull_meV_per_atom": 11, "magnetic_order": "none"}, "run_times": {"this_property": ["Our DFT code, r²SCAN DFPT permittivity and Born charges with their ground state (8 atoms, 147 k-points, 147-point k-mesh for the density and further k-points of its own for the field's response): 35 s on 16 vCPUs (AMD EPYC).", "pydefect, image-charge correction: 2 s on 4 vCPUs (AMD EPYC).", "Its runs, timed or not, include those on its reference."]}}